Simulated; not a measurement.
{"series": "on α-cristobalite SiO₂(101) with 4.9 single silanols per nm²: a precursor of Sn binds at O–H and loses Me as CH₄", "what_changes": "the rest of the precursor", "about": "These values are gathered from the members' own records, and the series may have further members that aren't given here. A pair of members is compared in the methods that have both. The methods disagree on it if two put it in opposite orders, each by more than any stated margin, and it's otherwise too close to tell if one is within that margin. Signs are counted likewise. A percentage is null where the mean size is within the margin. Agreement between methods doesn't show that they're right.", "quantities": [{"quantity": "the barrier from the lowest earlier minimum on the surface to the saddle, in eV", "methods_and_checks": ["Plane-wave PAW DFT on slabs in VASP 6.6.1, with no zero-point terms. A learned potential proposed the structures, r²SCAN+rVV10 converged them, and any other method is a single point on those. This sort of step missed our check against measurements. Against 4 measured apparent activation energies, of silanes with silica's OH and of water with Al–CH₃, with zero-point terms added, r²SCAN+rVV10 was off by 0.27 eV on average (31% of their mean size), and too low in 2. On the same structures the error was 0.26 eV (30%) in HSE06-D3(BJ), 0.28 eV (33%) in rev-vdW-DF2, 0.48 eV (56%) in RPBE. Of 5 differences over 0.3 eV between those cases, r²SCAN+rVV10 had the right sign in 3, and was off by 0.45 eV (55%) on average. One reference was measured in supercritical CO₂, and one is our slope through two measured rates. No barrier of a metal precursor, or on a nitride, was checked. As a rough test of energies, one molecule's ligand exchanges in r²SCAN+rVV10 released this share of a whole cycle's measured heat, which includes the film's condensation: 72% for Al₂O₃. These checks, and any counts of repeated searches, are from calculations in our DFT code, another code. On our DFT code's structures for 81 cases, VASP's barriers and energies differed from that code's by a mean 0.016 eV in r²SCAN+rVV10 (1.4% of their mean size), by 0.009 eV or less in HSE06-D3(BJ) and RPBE (under 1%), and by 0.031 eV in rev-vdW-DF2 (3%). In the 38 quickest of 64 cases that were repeated whole, r²SCAN+rVV10's values differed by a median 0.013 eV (1%). But three of those searches ended with another path or site, and had values up to fourfold, or 1.5 eV, apart. RPBE has no dispersion term, so can put a state that dispersion binds, as it does a large adsorbed molecule, far too high. The methods' agreement is therefore also counted without it. A value “on a cluster” is a hybrid's on the slab, corrected to the named method on a cluster that is cut from it, and so isn't independent of that hybrid's."], "members": [{"member": "SnMe(NMe₂)₃", "note": "Its own record lists a doubt.", "r²SCAN+rVV10": 1.38, "HSE06-D3(BJ)": 1.6, "rev-vdW-DF2": 1.44, "RPBE": 1.76, "ωB97M-V on a cluster": 1.61}, {"member": "SnMe₄", "r²SCAN+rVV10": 1.12, "CCSD(T) on a cluster": 1.39, "HSE06-D3(BJ)": 1.23, "rev-vdW-DF2": 1.05, "RPBE": 1.34, "ωB97M-V on a cluster": 1.32}], "agreement": {"margin": 0.03, "all methods but RPBE and ωB97M-V on a cluster and CCSD(T) on a cluster": {"on_each_member's_sign": {"agree": 2, "disagree": 0}, "on_each_pair's_order": {"agree": 1, "disagree": 0}}, "all methods": {"on_each_member's_sign": {"agree": 2, "disagree": 0}, "on_each_pair's_order": {"agree": 1, "disagree": 0}}, "HSE06-D3(BJ) against r²SCAN+rVV10": {"on_each_member's_sign": {"agree": 2, "disagree": 0}, "on_each_pair's_order": {"agree": 1, "disagree": 0}, "mean_difference": 0.165, "mean_absolute_difference_as_percent_of_the_mean_size": 13.2, "mean_absolute_difference_in_changes_between_members_as_percent_of_their_mean_size": 42.3}, "rev-vdW-DF2 against r²SCAN+rVV10": {"on_each_member's_sign": {"agree": 2, "disagree": 0}, "on_each_pair's_order": {"agree": 1, "disagree": 0}, "mean_difference": -0.005, "mean_absolute_difference_as_percent_of_the_mean_size": 5.2, "mean_absolute_difference_in_changes_between_members_as_percent_of_their_mean_size": 50.0}, "RPBE against r²SCAN+rVV10": {"on_each_member's_sign": {"agree": 2, "disagree": 0}, "on_each_pair's_order": {"agree": 1, "disagree": 0}, "mean_difference": 0.3, "mean_absolute_difference_as_percent_of_the_mean_size": 24.0, "mean_absolute_difference_in_changes_between_members_as_percent_of_their_mean_size": 61.5}, "ωB97M-V on a cluster against r²SCAN+rVV10": {"on_each_member's_sign": {"agree": 2, "disagree": 0}, "on_each_pair's_order": {"agree": 1, "disagree": 0}, "mean_difference": 0.215, "mean_absolute_difference_as_percent_of_the_mean_size": 17.2, "mean_absolute_difference_in_changes_between_members_as_percent_of_their_mean_size": 11.5}}}, {"quantity": "the largest rise on the whole way from the reactants to the products, any desorption included, in eV", "methods_and_checks": ["Plane-wave PAW DFT on slabs in VASP 6.6.1, with no zero-point terms. A learned potential proposed the structures, r²SCAN+rVV10 converged them, and any other method is a single point on those. This sort of step missed our check against measurements. Against 4 measured apparent activation energies, of silanes with silica's OH and of water with Al–CH₃, with zero-point terms added, r²SCAN+rVV10 was off by 0.27 eV on average (31% of their mean size), and too low in 2. On the same structures the error was 0.26 eV (30%) in HSE06-D3(BJ), 0.28 eV (33%) in rev-vdW-DF2, 0.48 eV (56%) in RPBE. Of 5 differences over 0.3 eV between those cases, r²SCAN+rVV10 had the right sign in 3, and was off by 0.45 eV (55%) on average. One reference was measured in supercritical CO₂, and one is our slope through two measured rates. No barrier of a metal precursor, or on a nitride, was checked. As a rough test of energies, one molecule's ligand exchanges in r²SCAN+rVV10 released this share of a whole cycle's measured heat, which includes the film's condensation: 72% for Al₂O₃. These checks, and any counts of repeated searches, are from calculations in our DFT code, another code. On our DFT code's structures for 81 cases, VASP's barriers and energies differed from that code's by a mean 0.016 eV in r²SCAN+rVV10 (1.4% of their mean size), by 0.009 eV or less in HSE06-D3(BJ) and RPBE (under 1%), and by 0.031 eV in rev-vdW-DF2 (3%). In the 38 quickest of 64 cases that were repeated whole, r²SCAN+rVV10's values differed by a median 0.013 eV (1%). But three of those searches ended with another path or site, and had values up to fourfold, or 1.5 eV, apart. RPBE has no dispersion term, so can put a state that dispersion binds, as it does a large adsorbed molecule, far too high. The methods' agreement is therefore also counted without it. A value “on a cluster” is a hybrid's on the slab, corrected to the named method on a cluster that is cut from it, and so isn't independent of that hybrid's."], "members": [{"member": "SnMe(NMe₂)₃", "note": "Its own record lists a doubt.", "r²SCAN+rVV10": 1.38, "HSE06-D3(BJ)": 1.6, "rev-vdW-DF2": 1.44, "RPBE": 1.76, "ωB97M-V on a cluster": 1.61}, {"member": "SnMe₄", "r²SCAN+rVV10": 1.12, "CCSD(T) on a cluster": 1.39, "HSE06-D3(BJ)": 1.23, "rev-vdW-DF2": 1.05, "RPBE": 1.6, "ωB97M-V on a cluster": 1.32}], "agreement": {"margin": 0.03, "all methods but RPBE and ωB97M-V on a cluster and CCSD(T) on a cluster": {"on_each_member's_sign": {"agree": 2, "disagree": 0}, "on_each_pair's_order": {"agree": 1, "disagree": 0}}, "all methods": {"on_each_member's_sign": {"agree": 2, "disagree": 0}, "on_each_pair's_order": {"agree": 1, "disagree": 0}}, "HSE06-D3(BJ) against r²SCAN+rVV10": {"on_each_member's_sign": {"agree": 2, "disagree": 0}, "on_each_pair's_order": {"agree": 1, "disagree": 0}, "mean_difference": 0.165, "mean_absolute_difference_as_percent_of_the_mean_size": 13.2, "mean_absolute_difference_in_changes_between_members_as_percent_of_their_mean_size": 42.3}, "rev-vdW-DF2 against r²SCAN+rVV10": {"on_each_member's_sign": {"agree": 2, "disagree": 0}, "on_each_pair's_order": {"agree": 1, "disagree": 0}, "mean_difference": -0.005, "mean_absolute_difference_as_percent_of_the_mean_size": 5.2, "mean_absolute_difference_in_changes_between_members_as_percent_of_their_mean_size": 50.0}, "RPBE against r²SCAN+rVV10": {"on_each_member's_sign": {"agree": 2, "disagree": 0}, "on_each_pair's_order": {"agree": 1, "disagree": 0}, "mean_difference": 0.43, "mean_absolute_difference_as_percent_of_the_mean_size": 34.4, "mean_absolute_difference_in_changes_between_members_as_percent_of_their_mean_size": 38.5}, "ωB97M-V on a cluster against r²SCAN+rVV10": {"on_each_member's_sign": {"agree": 2, "disagree": 0}, "on_each_pair's_order": {"agree": 1, "disagree": 0}, "mean_difference": 0.215, "mean_absolute_difference_as_percent_of_the_mean_size": 17.2, "mean_absolute_difference_in_changes_between_members_as_percent_of_their_mean_size": 11.5}}}, {"quantity": "the saddle's energy from the gas, in eV", "methods_and_checks": ["Plane-wave PAW DFT on slabs in VASP 6.6.1, with no zero-point terms. A learned potential proposed the structures, r²SCAN+rVV10 converged them, and any other method is a single point on those. This sort of step missed our check against measurements. Against 4 measured apparent activation energies, of silanes with silica's OH and of water with Al–CH₃, with zero-point terms added, r²SCAN+rVV10 was off by 0.27 eV on average (31% of their mean size), and too low in 2. On the same structures the error was 0.26 eV (30%) in HSE06-D3(BJ), 0.28 eV (33%) in rev-vdW-DF2, 0.48 eV (56%) in RPBE. Of 5 differences over 0.3 eV between those cases, r²SCAN+rVV10 had the right sign in 3, and was off by 0.45 eV (55%) on average. One reference was measured in supercritical CO₂, and one is our slope through two measured rates. No barrier of a metal precursor, or on a nitride, was checked. As a rough test of energies, one molecule's ligand exchanges in r²SCAN+rVV10 released this share of a whole cycle's measured heat, which includes the film's condensation: 72% for Al₂O₃. These checks, and any counts of repeated searches, are from calculations in our DFT code, another code. On our DFT code's structures for 81 cases, VASP's barriers and energies differed from that code's by a mean 0.016 eV in r²SCAN+rVV10 (1.4% of their mean size), by 0.009 eV or less in HSE06-D3(BJ) and RPBE (under 1%), and by 0.031 eV in rev-vdW-DF2 (3%). In the 38 quickest of 64 cases that were repeated whole, r²SCAN+rVV10's values differed by a median 0.013 eV (1%). But three of those searches ended with another path or site, and had values up to fourfold, or 1.5 eV, apart. RPBE has no dispersion term, so can put a state that dispersion binds, as it does a large adsorbed molecule, far too high. The methods' agreement is therefore also counted without it. A value “on a cluster” is a hybrid's on the slab, corrected to the named method on a cluster that is cut from it, and so isn't independent of that hybrid's."], "members": [{"member": "SnMe(NMe₂)₃", "note": "Its own record lists a doubt.", "r²SCAN+rVV10": 0.03, "HSE06-D3(BJ)": 0.18, "rev-vdW-DF2": 0.1, "RPBE": 1.5, "ωB97M-V on a cluster": 0.27}, {"member": "SnMe₄", "r²SCAN+rVV10": 0.61, "CCSD(T) on a cluster": 0.85, "HSE06-D3(BJ)": 0.68, "rev-vdW-DF2": 0.62, "RPBE": 1.6, "ωB97M-V on a cluster": 0.77}], "agreement": {"margin": 0.03, "all methods but RPBE and ωB97M-V on a cluster and CCSD(T) on a cluster": {"on_each_member's_sign": {"agree": 1, "disagree": 0, "too_close_to_tell": 1}, "on_each_pair's_order": {"agree": 1, "disagree": 0}}, "all methods": {"on_each_member's_sign": {"agree": 1, "disagree": 0, "too_close_to_tell": 1}, "on_each_pair's_order": {"agree": 1, "disagree": 0}}, "HSE06-D3(BJ) against r²SCAN+rVV10": {"on_each_member's_sign": {"agree": 1, "disagree": 0, "too_close_to_tell": 1}, "on_each_pair's_order": {"agree": 1, "disagree": 0}, "mean_difference": 0.11, "mean_absolute_difference_as_percent_of_the_mean_size": 34.4, "mean_absolute_difference_in_changes_between_members_as_percent_of_their_mean_size": 13.8}, "rev-vdW-DF2 against r²SCAN+rVV10": {"on_each_member's_sign": {"agree": 1, "disagree": 0, "too_close_to_tell": 1}, "on_each_pair's_order": {"agree": 1, "disagree": 0}, "mean_difference": 0.04, "mean_absolute_difference_as_percent_of_the_mean_size": 12.5, "mean_absolute_difference_in_changes_between_members_as_percent_of_their_mean_size": 10.3}, "RPBE against r²SCAN+rVV10": {"on_each_member's_sign": {"agree": 1, "disagree": 0, "too_close_to_tell": 1}, "on_each_pair's_order": {"agree": 1, "disagree": 0}, "mean_difference": 1.23, "mean_absolute_difference_as_percent_of_the_mean_size": 384.4, "mean_absolute_difference_in_changes_between_members_as_percent_of_their_mean_size": 82.8}, "ωB97M-V on a cluster against r²SCAN+rVV10": {"on_each_member's_sign": {"agree": 1, "disagree": 0, "too_close_to_tell": 1}, "on_each_pair's_order": {"agree": 1, "disagree": 0}, "mean_difference": 0.2, "mean_absolute_difference_as_percent_of_the_mean_size": 62.5, "mean_absolute_difference_in_changes_between_members_as_percent_of_their_mean_size": 13.8}}}, {"quantity": "the adsorption energy, in eV", "methods_and_checks": ["Plane-wave PAW DFT on slabs in VASP 6.6.1, with no zero-point terms. A learned potential proposed the structures, r²SCAN+rVV10 converged them, and any other method is a single point on those. This sort of step missed our check against measurements. Against 4 measured apparent activation energies, of silanes with silica's OH and of water with Al–CH₃, with zero-point terms added, r²SCAN+rVV10 was off by 0.27 eV on average (31% of their mean size), and too low in 2. On the same structures the error was 0.26 eV (30%) in HSE06-D3(BJ), 0.28 eV (33%) in rev-vdW-DF2, 0.48 eV (56%) in RPBE. Of 5 differences over 0.3 eV between those cases, r²SCAN+rVV10 had the right sign in 3, and was off by 0.45 eV (55%) on average. One reference was measured in supercritical CO₂, and one is our slope through two measured rates. No barrier of a metal precursor, or on a nitride, was checked. As a rough test of energies, one molecule's ligand exchanges in r²SCAN+rVV10 released this share of a whole cycle's measured heat, which includes the film's condensation: 72% for Al₂O₃. These checks, and any counts of repeated searches, are from calculations in our DFT code, another code. On our DFT code's structures for 81 cases, VASP's barriers and energies differed from that code's by a mean 0.016 eV in r²SCAN+rVV10 (1.4% of their mean size), by 0.009 eV or less in HSE06-D3(BJ) and RPBE (under 1%), and by 0.031 eV in rev-vdW-DF2 (3%). In the 38 quickest of 64 cases that were repeated whole, r²SCAN+rVV10's values differed by a median 0.013 eV (1%). But three of those searches ended with another path or site, and had values up to fourfold, or 1.5 eV, apart. RPBE has no dispersion term, so can put a state that dispersion binds, as it does a large adsorbed molecule, far too high. The methods' agreement is therefore also counted without it. A value “on a cluster” is a hybrid's on the slab, corrected to the named method on a cluster that is cut from it, and so isn't independent of that hybrid's."], "members": [{"member": "SnMe(NMe₂)₃", "note": "Its own record lists a doubt.", "r²SCAN+rVV10": -1.35, "HSE06-D3(BJ)": -1.41, "rev-vdW-DF2": -1.33, "RPBE": -0.25, "ωB97M-V on a cluster": -1.34}, {"member": "SnMe₄", "r²SCAN+rVV10": -0.5, "CCSD(T) on a cluster": -0.54, "HSE06-D3(BJ)": -0.55, "rev-vdW-DF2": -0.43, "RPBE": 0.27, "ωB97M-V on a cluster": -0.55}], "agreement": {"margin": 0.03, "all methods but RPBE and ωB97M-V on a cluster and CCSD(T) on a cluster": {"on_each_member's_sign": {"agree": 2, "disagree": 0}, "on_each_pair's_order": {"agree": 1, "disagree": 0}}, "all methods": {"on_each_member's_sign": {"agree": 1, "disagree": 1}, "on_each_pair's_order": {"agree": 1, "disagree": 0}}, "HSE06-D3(BJ) against r²SCAN+rVV10": {"on_each_member's_sign": {"agree": 2, "disagree": 0}, "on_each_pair's_order": {"agree": 1, "disagree": 0}, "mean_difference": -0.055, "mean_absolute_difference_as_percent_of_the_mean_size": 5.9, "mean_absolute_difference_in_changes_between_members_as_percent_of_their_mean_size": 1.2}, "rev-vdW-DF2 against r²SCAN+rVV10": {"on_each_member's_sign": {"agree": 2, "disagree": 0}, "on_each_pair's_order": {"agree": 1, "disagree": 0}, "mean_difference": 0.045, "mean_absolute_difference_as_percent_of_the_mean_size": 4.9, "mean_absolute_difference_in_changes_between_members_as_percent_of_their_mean_size": 5.9}, "RPBE against r²SCAN+rVV10": {"on_each_member's_sign": {"agree": 1, "disagree": 1}, "on_each_pair's_order": {"agree": 1, "disagree": 0}, "mean_difference": 0.935, "mean_absolute_difference_as_percent_of_the_mean_size": 101.1, "mean_absolute_difference_in_changes_between_members_as_percent_of_their_mean_size": 38.8}, "ωB97M-V on a cluster against r²SCAN+rVV10": {"on_each_member's_sign": {"agree": 2, "disagree": 0}, "on_each_pair's_order": {"agree": 1, "disagree": 0}, "mean_difference": -0.02, "mean_absolute_difference_as_percent_of_the_mean_size": 3.2, "mean_absolute_difference_in_changes_between_members_as_percent_of_their_mean_size": 7.1}}}, {"quantity": "the reaction energy, in eV", "methods_and_checks": ["Plane-wave PAW DFT on slabs in VASP 6.6.1, with no zero-point terms. A learned potential proposed the structures, r²SCAN+rVV10 converged them, and any other method is a single point on those. This sort of step missed our check against measurements. Against 4 measured apparent activation energies, of silanes with silica's OH and of water with Al–CH₃, with zero-point terms added, r²SCAN+rVV10 was off by 0.27 eV on average (31% of their mean size), and too low in 2. On the same structures the error was 0.26 eV (30%) in HSE06-D3(BJ), 0.28 eV (33%) in rev-vdW-DF2, 0.48 eV (56%) in RPBE. Of 5 differences over 0.3 eV between those cases, r²SCAN+rVV10 had the right sign in 3, and was off by 0.45 eV (55%) on average. One reference was measured in supercritical CO₂, and one is our slope through two measured rates. No barrier of a metal precursor, or on a nitride, was checked. As a rough test of energies, one molecule's ligand exchanges in r²SCAN+rVV10 released this share of a whole cycle's measured heat, which includes the film's condensation: 72% for Al₂O₃. These checks, and any counts of repeated searches, are from calculations in our DFT code, another code. On our DFT code's structures for 81 cases, VASP's barriers and energies differed from that code's by a mean 0.016 eV in r²SCAN+rVV10 (1.4% of their mean size), by 0.009 eV or less in HSE06-D3(BJ) and RPBE (under 1%), and by 0.031 eV in rev-vdW-DF2 (3%). In the 38 quickest of 64 cases that were repeated whole, r²SCAN+rVV10's values differed by a median 0.013 eV (1%). But three of those searches ended with another path or site, and had values up to fourfold, or 1.5 eV, apart. RPBE has no dispersion term, so can put a state that dispersion binds, as it does a large adsorbed molecule, far too high. The methods' agreement is therefore also counted without it. A value “on a cluster” is a hybrid's on the slab, corrected to the named method on a cluster that is cut from it, and so isn't independent of that hybrid's."], "members": [{"member": "SnMe(NMe₂)₃", "note": "Its own record lists a doubt.", "r²SCAN+rVV10": -1.7, "HSE06-D3(BJ)": -1.68, "rev-vdW-DF2": -1.59, "RPBE": -0.75, "ωB97M-V on a cluster": -1.71}, {"member": "SnMe₄", "r²SCAN+rVV10": -1.3, "CCSD(T) on a cluster": -1.36, "HSE06-D3(BJ)": -1.31, "rev-vdW-DF2": -1.23, "RPBE": -0.69, "ωB97M-V on a cluster": -1.34}], "agreement": {"margin": 0.03, "all methods but RPBE and ωB97M-V on a cluster and CCSD(T) on a cluster": {"on_each_member's_sign": {"agree": 2, "disagree": 0}, "on_each_pair's_order": {"agree": 1, "disagree": 0}}, "all methods": {"on_each_member's_sign": {"agree": 2, "disagree": 0}, "on_each_pair's_order": {"agree": 1, "disagree": 0}}, "HSE06-D3(BJ) against r²SCAN+rVV10": {"on_each_member's_sign": {"agree": 2, "disagree": 0}, "on_each_pair's_order": {"agree": 1, "disagree": 0}, "mean_difference": 0.005, "mean_absolute_difference_as_percent_of_the_mean_size": 1.0, "mean_absolute_difference_in_changes_between_members_as_percent_of_their_mean_size": 7.5}, "rev-vdW-DF2 against r²SCAN+rVV10": {"on_each_member's_sign": {"agree": 2, "disagree": 0}, "on_each_pair's_order": {"agree": 1, "disagree": 0}, "mean_difference": 0.09, "mean_absolute_difference_as_percent_of_the_mean_size": 6.0, "mean_absolute_difference_in_changes_between_members_as_percent_of_their_mean_size": 10.0}, "RPBE against r²SCAN+rVV10": {"on_each_member's_sign": {"agree": 2, "disagree": 0}, "on_each_pair's_order": {"agree": 1, "disagree": 0}, "mean_difference": 0.78, "mean_absolute_difference_as_percent_of_the_mean_size": 52.0, "mean_absolute_difference_in_changes_between_members_as_percent_of_their_mean_size": 85.0}, "ωB97M-V on a cluster against r²SCAN+rVV10": {"on_each_member's_sign": {"agree": 2, "disagree": 0}, "on_each_pair's_order": {"agree": 1, "disagree": 0}, "mean_difference": -0.025, "mean_absolute_difference_as_percent_of_the_mean_size": 1.7, "mean_absolute_difference_in_changes_between_members_as_percent_of_their_mean_size": 7.5}}}]}